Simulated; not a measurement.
{"title": "First ligand exchange, on hydroxylated α-Al₂O₃(0001), with 15.3 bridging OH per nm²: SiH₃Cl binds at O–H and loses Cl as HCl", "sort": "first ligand exchange", "process": "Steps of this sort occur in a precursor's half-cycle of atomic layer deposition. These molecules and this surface are one of many combinations that were calculated for comparison, and need not be a working process.", "equation": "O–H* + SiH₃Cl → O–SiH₃* + HCl", "notation": "A star marks what is bound to the surface.", "surface": "hydroxylated α-Al₂O₃(0001), with 15.3 bridging OH per nm²", "molecules": ["SiH₃Cl, chlorosilane", "HCl, hydrogen chloride"], "series": [{"series": "on several surfaces: SiH₃Cl binds at X–H and loses Cl as HCl", "what_changes": "the surface", "here": "hydroxylated α-Al₂O₃(0001), with 15.3 bridging OH per nm²"}, {"series": "on hydroxylated α-Al₂O₃(0001), with 15.3 bridging OH per nm²: SiH₃L binds at O–H and loses L as HL", "what_changes": "the ligand L", "here": "Cl"}, {"series": "on hydroxylated α-Al₂O₃(0001), with 15.3 bridging OH per nm²: a precursor of Si binds at O–H and loses Cl as HCl", "what_changes": "the rest of the precursor", "here": "SiH₃Cl"}], "method": {"slab": "The slab was cut from the bulk crystal, with 4 Al–O₃–Al layers, of which the lowest is held. Each outer Al was replaced by three H. Its back is bare and relaxed. The cell has r²SCAN+rVV10's own lattice constants. For this record DFT relaxed all but the 35 held atoms of the slab's 154 (Al₄₉H₂₁O₈₄), in a periodic cell of 12.58 by 12.58 Å at 120° (1.37 nm²) that is 25 Å high. Any DFT that went into making the slab beforehand, as for its lattice constants, was done in our DFT code, another plane-wave PAW code.", "dft": "Plane-wave PAW DFT in VASP 6.6.1, with a cutoff of 500 eV, the Γ point alone, Gaussian smearing of 0.01 eV and a dipole correction. Each gas is one molecule in a box, at the same cutoff. The PAW datasets are VASP's Al, Cl_h, H_GW, O_GW_new and Si, whose projectors are applied in real space on slabs. Structures were converged on r²SCAN+rVV10's own forces, to 0.03 eV/Å unless a doubt says otherwise, by our optimiser, in which a learned potential only chooses the next point. Each energy is then a single point from a fresh start, with its total moment held at a whole number. Where a closed shell on a slab had orbitals that polarise easily, or a narrow gap, a start with opposed moments was tried too, and a triplet if that won, if the gap was narrow or, in r²SCAN+rVV10, if one atom had filled and empty levels close together. A molecule with a small gap was tried at other total moments. Other methods began from r²SCAN+rVV10's moments, and on a slab kept an open shell's total. The lowest state is given, and that search can miss a lower one. The values in HSE06-D3(BJ), rev-vdW-DF2 and RPBE are such single points on r²SCAN+rVV10's structures, and not those methods' own minima or saddles. RPBE has no dispersion term, so can put a state that dispersion binds, as it does a large adsorbed molecule, far too high. Short launches in RPBE start each run, seed its spins, and print the charges of r²SCAN+rVV10's orbitals, which they then hold still. Their energies and forces, of which VASP can warn, aren't used.", "search": "Paths were searched with the potential PET-MAD (PET-MAD-S 1.6, learned from r²SCAN without spin), with D3(BJ) added. From 9 choices of reacting atoms it relaxed 224 poses with the bonds half made, tried to climb from 35 of them to saddles, and drove the bonds from 20 other starts, and found 36 paths, repeats included. The choices were of these sorts: at an OH bonded to two Al, with that group's own hydrogen; at an OH bonded to two Al, with the proton of a neighbour, an OH bonded to two Al. A second learned potential made 161 further searches for saddles and relaxed 200 poses of the adsorbed gas. 9 of the lowest paths were then tried in DFT. The record gives one that runs downhill from the gas if there is one, and otherwise the lowest, preferring those without side reactions. Each saddle has a negative curvature in DFT, and was followed down on both sides. A lower path, or another reaction altogether, may exist. Any barrier between the gas and the path's start wasn't searched for in DFT.", "zero_point_terms": "They are harmonic, from the vibrations of 13 atoms at and around the reacting bonds, with all the others held. Each is for r²SCAN+rVV10's own states, and needn't suit a method whose value is between others. DFT's are from central differences of 0.03 Å, which soften the turning of an X–H, so that a free H₂'s or HF's reads up to about 200i cm⁻¹. "}, "known_errors": ["This sort of step missed our check against measurements. Against 4 measured apparent activation energies, of silanes with silica's OH and of water with Al–CH₃, with zero-point terms added, r²SCAN+rVV10 was off by 0.27 eV on average (31% of their mean size), and too low in 2. On the same structures the error was 0.26 eV (30%) in HSE06-D3(BJ), 0.28 eV (33%) in rev-vdW-DF2, 0.48 eV (56%) in RPBE. Of 5 differences over 0.3 eV between those cases, r²SCAN+rVV10 had the right sign in 3, and was off by 0.45 eV (55%) on average. One reference was measured in supercritical CO₂, and one is our slope through two measured rates. No barrier of a metal precursor, or on a nitride, was checked. As a rough test of energies, one molecule's ligand exchanges in r²SCAN+rVV10 released this share of a whole cycle's measured heat, which includes the film's condensation: 72% for Al₂O₃. These checks, and any counts of repeated searches, are from calculations in our DFT code, another code. On our DFT code's structures for 81 cases, VASP's barriers and energies differed from that code's by a mean 0.016 eV in r²SCAN+rVV10 (1.4% of their mean size), by 0.009 eV or less in HSE06-D3(BJ) and RPBE (under 1%), and by 0.031 eV in rev-vdW-DF2 (3%). In the 38 quickest of 64 cases that were repeated whole, r²SCAN+rVV10's values differed by a median 0.013 eV (1%). But three of those searches ended with another path or site, and had values up to fourfold, or 1.5 eV, apart.", "In 97 random steps of this kind, searched with one potential, a second search with twice the tries found a path more than 0.1 eV lower, or one with no barrier, in 16, where barriers averaged 0.9 eV. Three slower ones hadn't ended, and neither search can find a mechanism that wasn't among its routes.", "In our DFT code, a finer k-mesh moved barriers and reaction energies by under 0.01 eV on average (under 1%), and by 0.17 eV at most.", "Energies are electronic ones, extrapolated to no smearing, with no zero-point, thermal or entropy terms and no spin–orbit coupling. They hold for this slab and coverage, and the slab's size wasn't varied for this case."], "reacting_bonds": {"site_and_mechanism": "at an OH bonded to two Al, with the proton of a neighbour, an OH bonded to two Al", "bonds_to_form": ["H144–Cl159", "Si155–O128"], "bonds_to_break": ["O124–H144", "Si155–Cl159"], "pairs_that_the_search_drew_together": ["H151–O124"], "bonds_free_to_break_or_stay": ["O128–H151"]}, "outcome": "Two saddles were found on the path. After that the atoms had to be dragged into the product's bonding, and fell out of it when they were let go, so the path's end is no minimum.", "values": [{"quantity": "barrier", "definition": "The energy of saddle 1 less that of the adsorbed complex. It's the path's largest rise from a minimum to a later saddle. The path itself starts 0.05 eV above the latter, and no barrier between those two was calculated.", "eV": {"r²SCAN+rVV10": 0.7, "HSE06-D3(BJ)": 0.66, "rev-vdW-DF2": 0.68, "RPBE": 0.96}, "agreement": "The slab's 3 methods with dispersion span 0.04 eV, or 6% of r²SCAN+rVV10's value.", "zero_point_term_to_add_eV": {"r²SCAN+rVV10": -0.01}}, {"quantity": "saddle's energy from the gas", "definition": "The energy of saddle 1 less that of the reactants apart. It's negative where the saddle lies below the gas's level.", "eV": {"r²SCAN+rVV10": 0.25, "HSE06-D3(BJ)": 0.12, "rev-vdW-DF2": 0.26, "RPBE": 1.09}, "agreement": "The slab's 3 methods with dispersion agree on the sign, and span 0.14 eV, or 56% of r²SCAN+rVV10's value. RPBE, without dispersion, has the same sign as r²SCAN+rVV10.", "zero_point_term_to_add_eV": {"r²SCAN+rVV10": 0.03}}, {"quantity": "largest rise", "definition": "Each method's own largest rise from one state to a later one, between the reactants and the products, among the states that it calculated. In r²SCAN+rVV10 it's from intermediate 2 to the products apart.", "eV": {"r²SCAN+rVV10": 0.73, "HSE06-D3(BJ)": 0.73, "rev-vdW-DF2": 0.68, "RPBE": 1.09}, "agreement": "The slab's 3 methods with dispersion span 0.05 eV, or 7% of r²SCAN+rVV10's value.", "zero_point_term_to_add_eV": {"r²SCAN+rVV10": -0.05}}, {"quantity": "adsorption energy", "definition": "The energy of the adsorbed complex less that of the reactants apart. It's negative where the gas binds, before it reacts. Places near the reacting sites were searched, and DFT also began from the lowest pose of a separate search over the whole face.", "eV": {"r²SCAN+rVV10": -0.45, "HSE06-D3(BJ)": -0.54, "rev-vdW-DF2": -0.42, "RPBE": 0.13}, "agreement": "The slab's 3 methods with dispersion agree on the sign, and span 0.12 eV, or 27% of r²SCAN+rVV10's value. RPBE, without dispersion, has the opposite sign to r²SCAN+rVV10.", "zero_point_term_to_add_eV": {"r²SCAN+rVV10": 0.05}}, {"quantity": "reaction energy", "definition": "The energy of the products apart less that of the reactants apart. It's negative where the step releases energy. The surface after was relaxed from this path's end, and may not be in its lowest form.", "eV": {"r²SCAN+rVV10": -0.02, "HSE06-D3(BJ)": -0.09, "rev-vdW-DF2": 0.02, "RPBE": 0.51}, "agreement": "The slab's 3 methods with dispersion lie on both sides of zero, and span 0.11 eV.", "zero_point_term_to_add_eV": {"r²SCAN+rVV10": -0.09}}, {"quantity": "reaction energy to the lowest product found", "definition": "The same equation's energy, to the lowest product of a separate search over sites and conformers, which a learned potential proposed and DFT relaxed. No path to that product was calculated. This case's series take this value. Its route or site, before it relaxed: at an OH bonded to two Al, with the proton of a neighbour, an OH bonded to two Al. In it O114 is bonded to Si155, Al110 and Al100; O124 is bonded to H135, Al110 and Al103; H135 is bonded to O124; Si155 is bonded to H158, H156, H157 and O114.", "eV": {"r²SCAN+rVV10": -0.22, "HSE06-D3(BJ)": -0.29, "rev-vdW-DF2": -0.2, "RPBE": 0.28}, "agreement": "The slab's 3 methods with dispersion agree on the sign, and span 0.09 eV, or 41% of r²SCAN+rVV10's value. RPBE, without dispersion, has the opposite sign to r²SCAN+rVV10."}], "rate_constants": {"about": "log₁₀ of rates in s⁻¹ over one saddle at one site, by harmonic transition-state theory. Each takes its method's energies, and r²SCAN+rVV10's quantum vibrations of the atoms that the zero-point terms cover, with those under 50 cm⁻¹ raised to that. The spread is that of the methods with dispersion. It isn't the whole error, since tunnelling, other paths, anharmonic motion and the other atoms' entropy are left out. None is given where a barrier is too low for the theory, or from a molecule that the method binds by under 3kT. They haven't been checked against measurements, and aren't rates of growth or etching.", "tables": [{"of": "From the gas over saddle 1. It's for a free site and an ideal gas at 1 Torr, and holds while adsorbed molecules mostly desorb again. None is given where they would mostly fill the site.", "rates": [{"celsius": 100, "log10_per_second": {"r²SCAN+rVV10": -2.9, "HSE06-D3(BJ)": -1.2, "rev-vdW-DF2": -3.1, "RPBE": -14.3}, "spread_in_decades": 1.9}, {"celsius": 200, "log10_per_second": {"r²SCAN+rVV10": -2.0, "HSE06-D3(BJ)": -0.7, "rev-vdW-DF2": -2.2, "RPBE": -11.0}, "spread_in_decades": 1.5}, {"celsius": 300, "log10_per_second": {"r²SCAN+rVV10": -1.4, "HSE06-D3(BJ)": -0.3, "rev-vdW-DF2": -1.5, "RPBE": -8.9}, "spread_in_decades": 1.2}, {"celsius": 400, "log10_per_second": {"r²SCAN+rVV10": -1.0, "HSE06-D3(BJ)": -0.1, "rev-vdW-DF2": -1.1, "RPBE": -7.3}, "spread_in_decades": 1.0}]}, {"of": "From the adsorbed complex over saddle 1. The molecule can desorb instead, so this doesn't rank gases by how readily they react.", "rates": [{"celsius": 100, "log10_per_second": {"r²SCAN+rVV10": 2.6, "HSE06-D3(BJ)": 3.1, "rev-vdW-DF2": 2.9, "RPBE": null}, "spread_in_decades": 0.5}, {"celsius": 200, "log10_per_second": {"r²SCAN+rVV10": 4.5, "HSE06-D3(BJ)": 4.9, "rev-vdW-DF2": 4.8, "RPBE": null}, "spread_in_decades": 0.4}, {"celsius": 300, "log10_per_second": {"r²SCAN+rVV10": 5.8, "HSE06-D3(BJ)": 6.1, "rev-vdW-DF2": 6.0, "RPBE": null}, "spread_in_decades": 0.3}, {"celsius": 400, "log10_per_second": {"r²SCAN+rVV10": 6.7, "HSE06-D3(BJ)": 7.0, "rev-vdW-DF2": 6.8, "RPBE": null}, "spread_in_decades": 0.3}]}]}, "notes": ["Where two minima follow each other on the path, the saddle between them wasn't located. They can differ in conformation or in bonding.", "HSE06-D3(BJ)'s exact exchange is on VASP's coarser grid (PRECFOCK = Fast). "], "states": {"about": "All of these are r²SCAN+rVV10's, unless a key names another method. An atom's number is its place in the cell, and a bonded neighbour is any atom within about 1.3 times the sum of the covalent radii, which at a saddle can be a mere contact. Energies count from the surface before the step, with any arriving gas far away. An imaginary wavenumber is from DFT's curvature along a direction that the optimiser's model gave, so its size is roughly a lower limit. Stiff vibrations are the harmonic ones above 1300 cm⁻¹, of the atoms around the reacting bonds alone. A slab's gap and edges are those of the whole thin slab at its k-points, surface states and underside included, so they aren't the material's own. Where a molecule has no bound empty level, its LUMO is a state of its box. The dipole is the whole cell's, and is positive where its positive end is on top. Bader's charges are from VASP's smooth valence density, in basins that critic2 found, and in tests lay up to 0.23 e from those of our DFT code (about 6% of Si's, and 10% of H's). ", "in_order": [{"state": "the surface before the step", "is": "a minimum", "lengths_Å": {"O124–H144": 0.96, "H151–O124": 2.08, "O128–H151": 0.97}, "stiff_vibrations_per_cm": [3583, 3870], "bonded_neighbours_Å": {"O124": "H144 0.96, Al110 1.82, Al103 1.93", "O128": "H151 0.97, Al109 1.82, Al100 1.92", "H144": "O124 0.96", "H151": "O128 0.97"}, "bader_charges_e": {"O124": -1.47, "O128": -1.53, "H144": 0.63, "H151": 0.68}, "gap_eV": {"r²SCAN+rVV10": 4.97, "HSE06-D3(BJ)": 5.65}, "band_edges_from_the_vacuum_eV": {"r²SCAN+rVV10": {"highest_filled": -5.57, "lowest_empty": -0.6}, "HSE06-D3(BJ)": {"highest_filled": -6.32, "lowest_empty": -0.67}}, "dipole_e_Å": 0.85}, {"state": "the arriving gas", "is": "a molecule of SiH₃Cl", "lengths_Å": {"Si155–Cl159": 2.05}, "stiff_vibrations_per_cm": [2242, 2255, 2255], "bonded_neighbours_Å": {"Si155": "H156 1.48, H158 1.48, H157 1.48, Cl159 2.05", "Cl159": "Si155 2.05"}, "bader_charges_e": {"Si155": 2.67, "Cl159": -0.77}, "homo_lumo_gap_eV": {"r²SCAN+rVV10": 7.32, "HSE06-D3(BJ)": 7.89}}, {"state": "the adsorbed complex", "is": "a minimum off the path, the lowest that was found with the gas whole, which may lie at another site", "energy_eV": -0.45, "lengths_Å": {"Si155–Cl159": 2.09, "Si155–O127": 2.57, "H156–H147": 1.93}, "stiff_vibrations_per_cm": [2223, 2265, 2282, 3582, 3868], "bonded_neighbours_Å": {"O127": "H150 0.98, Al108 1.84, Al99 1.97", "H147": "O120 0.96", "Si155": "H158 1.47, H157 1.47, H156 1.48, Cl159 2.09", "H156": "Si155 1.48", "Cl159": "Si155 2.09"}, "bader_charges_e": {"O127": -1.51, "H147": 0.63, "Si155": 2.67, "H156": -0.65, "Cl159": -0.79, "sum over the atoms from the gas": -0.02}, "gap_eV": {"r²SCAN+rVV10": 5.08, "HSE06-D3(BJ)": 5.82}, "dipole_e_Å": 0.31}, {"state": "the path's start", "is": "a minimum", "energy_eV": -0.41, "lengths_Å": {"H144–Cl159": 2.89, "Si155–O128": 3.08, "O124–H144": 0.96, "Si155–Cl159": 2.06, "H151–O124": 2.06, "O128–H151": 0.98}}, {"state": "saddle 1", "is": "a saddle", "energy_eV": 0.25, "lengths_Å": {"H144–Cl159": 2.35, "Si155–O128": 1.92, "O124–H144": 0.96, "Si155–Cl159": 2.25, "H151–O124": 2.12, "O128–H151": 0.99}, "angles_deg": {"O124–H144–Cl159": 129, "Si155–Cl159–H144": 108, "Cl159–Si155–O128": 86, "H151–O128–Si155": 110}, "imaginary_wavenumber_per_cm": 273, "stiff_vibrations_per_cm": [2033, 2121, 2219, 3376, 3793], "bonded_neighbours_Å": {"O124": "H144 0.96, Al110 1.81, Al103 1.89", "O128": "H151 0.99, Si155 1.92, Al109 1.94", "H144": "O124 0.96", "H151": "O128 0.99", "Si155": "H157 1.48, H156 1.50, H158 1.51, O128 1.92, Cl159 2.25", "Cl159": "Si155 2.25"}, "bader_charges_e": {"O124": -1.5, "O128": -1.54, "H144": 0.66, "H151": 0.69, "Si155": 2.75, "Cl159": -0.76}, "gap_eV": {"r²SCAN+rVV10": 5.09, "HSE06-D3(BJ)": 5.81}, "dipole_e_Å": 0.1, "other_bonds_since_the_reactants": "Al100–O128 parted"}, {"state": "intermediate 1", "is": "a minimum", "energy_eV": -0.05, "lengths_Å": {"H144–Cl159": 2.29, "Si155–O128": 1.75, "O124–H144": 0.97, "Si155–Cl159": 2.56, "H151–O124": 2.0, "O128–H151": 1.0}, "other_bonds_since_the_reactants": "Al100–O128 parted"}, {"state": "saddle 2", "is": "a saddle", "energy_eV": 0.09, "lengths_Å": {"H144–Cl159": 2.08, "Si155–O128": 1.7, "O124–H144": 1.0, "Si155–Cl159": 3.06, "H151–O124": 1.35, "O128–H151": 1.18}, "angles_deg": {"O124–H144–Cl159": 147, "Si155–Cl159–H144": 73, "Cl159–Si155–O128": 93, "H151–O128–Si155": 108}, "imaginary_wavenumber_per_cm": 808, "stiff_vibrations_per_cm": [1302, 1623, 2147, 2257, 2298, 3170], "bonded_neighbours_Å": {"O124": "H144 1.00, Al110 1.87, Al103 2.05", "O128": "H151 1.18, Si155 1.70, Al109 1.98, Al100 2.26", "H144": "O124 1.00", "H151": "O128 1.18", "Si155": "H156 1.47, H157 1.47, H158 1.49, O128 1.70", "Cl159": "none"}, "bader_charges_e": {"O124": -1.46, "O128": -1.58, "H144": 0.66, "H151": 0.66, "Si155": 2.76, "Cl159": -0.78}, "gap_eV": {"r²SCAN+rVV10": 4.48, "HSE06-D3(BJ)": 5.12}, "dipole_e_Å": -0.13}, {"state": "intermediate 2", "is": "a minimum", "energy_eV": -0.75, "lengths_Å": {"H144–Cl159": 1.61, "Si155–O128": 1.63, "O124–H144": 1.16, "Si155–Cl159": 4.05, "H151–O124": 0.99, "O128–H151": 2.28}, "stiff_vibrations_per_cm": [1493, 2154, 2189, 2246, 3335], "bonded_neighbours_Å": {"O124": "H151 0.99, H144 1.16, Al110 1.89, Al103 2.03", "O128": "Si155 1.63, Al109 1.84, Al100 1.98", "H144": "O124 1.16, Cl159 1.61", "H151": "O124 0.99", "Si155": "H156 1.48, H158 1.49, H157 1.49, O128 1.63", "Cl159": "H144 1.61"}, "bader_charges_e": {"O124": -1.46, "O128": -1.65, "H144": 0.57, "H151": 0.7, "Si155": 2.78, "Cl159": -0.7}, "gap_eV": {"r²SCAN+rVV10": 4.98, "HSE06-D3(BJ)": 5.66}, "dipole_e_Å": -0.03}, {"state": "the path's end", "is": "no minimum, but the point to which the atoms were dragged", "energy_eV": -0.27, "lengths_Å": {"H144–Cl159": 1.29, "Si155–O128": 1.62, "O124–H144": 2.83, "Si155–Cl159": 4.44, "H151–O124": 0.97, "O128–H151": 2.29}}, {"state": "the surface after the step", "is": "a minimum", "lengths_Å": {"Si155–O128": 1.62, "H151–O124": 0.97, "O128–H151": 2.29}, "stiff_vibrations_per_cm": [2127, 2180, 2232, 3657], "bonded_neighbours_Å": {"O124": "H151 0.97, Al110 1.81, Al103 1.90", "O128": "Si155 1.62, Al109 1.84, Al100 1.99", "H151": "O124 0.97", "Si155": "H156 1.48, H158 1.49, H157 1.50, O128 1.62"}, "bader_charges_e": {"O124": -1.52, "O128": -1.65, "H151": 0.67, "Si155": 2.79}, "gap_eV": {"r²SCAN+rVV10": 5.1, "HSE06-D3(BJ)": 5.78}, "band_edges_from_the_vacuum_eV": {"r²SCAN+rVV10": {"highest_filled": -5.8, "lowest_empty": -0.7}, "HSE06-D3(BJ)": {"highest_filled": -6.55, "lowest_empty": -0.77}}, "dipole_e_Å": 0.67}, {"state": "the leaving gas", "is": "a molecule of HCl", "lengths_Å": {"H144–Cl159": 1.28}, "stiff_vibrations_per_cm": [2972], "bonded_neighbours_Å": {"H144": "Cl159 1.28", "Cl159": "H144 1.28"}, "bader_charges_e": {"H144": 0.29, "Cl159": -0.29}, "homo_lumo_gap_eV": {"r²SCAN+rVV10": 7.79, "HSE06-D3(BJ)": 8.31}}]}, "structures": {"about": "Positions in Å of the reacting groups and the atoms that hold them, with the vacuum along +z. The slab is periodic in its plane, so two bonded atoms may be printed a cell apart. The minima and saddles are r²SCAN+rVV10's.", "the path's start": "Al100 1.80 5.19 11.39; Al103 5.39 8.30 11.38; Al109 3.57 3.13 11.71; Al110 2.67 7.80 11.71; O124 4.21 7.32 12.55; O128 3.18 4.65 12.63; H144 4.37 7.51 13.47; H151 3.93 5.28 12.63; Si155 3.29 4.27 15.68; H156 3.37 3.92 17.12; H157 2.19 3.53 15.04; H158 4.60 4.01 15.06; Cl159 2.90 6.30 15.64", "saddle 1": "Al100 1.71 5.22 11.30; Al103 5.40 8.29 11.39; Al109 3.61 3.10 11.74; Al110 2.69 7.78 11.71; O124 4.24 7.30 12.51; O128 3.34 4.54 13.01; H144 4.34 7.40 13.46; H151 4.05 5.22 12.87; Si155 3.17 4.15 14.88; H156 3.63 4.13 16.30; H157 1.74 3.80 14.90; H158 3.90 2.86 14.57; Cl159 3.12 6.37 15.19", "saddle 2": "Al100 1.71 5.23 11.35; Al103 5.40 8.26 11.39; Al109 3.62 3.15 11.71; Al110 2.65 7.79 11.68; O124 4.16 7.14 12.57; O128 3.37 4.78 12.81; H144 4.04 7.39 13.53; H151 3.89 5.82 12.64; Si155 3.36 4.48 14.49; H156 4.50 5.17 15.11; H157 2.02 4.64 15.06; H158 3.67 3.03 14.66; Cl159 2.78 7.40 15.18", "the surface after the step": "Al100 1.77 5.18 11.39; Al103 5.39 8.30 11.40; Al109 3.58 3.11 11.71; Al110 2.71 7.79 11.72; O124 4.24 7.38 12.60; O128 3.17 4.61 12.69; H151 4.52 6.45 12.64; Si155 3.29 4.66 14.31; H156 4.39 5.53 14.79; H157 2.03 5.19 14.91; H158 3.49 3.31 14.90"}, "run_times": ["search for the step's paths with the learned potential PET-MAD and D3(BJ) (159 atoms): 7,922 s on 16 vCPUs (AMD EPYC).", "first guesses at the step's saddles with the learned potential PET-MAD and D3(BJ) (159 atoms): 746 s on 16 vCPUs (AMD EPYC).", "searches for saddles and their ends with a learned potential, and not DFT, 3 runs (159 atoms): 29 to 272 s each on one shared H100.", "turning groups about their bonds, with no energies: 3 s on 4 vCPUs (AMD EPYC).", "relaxations with a learned potential, and not DFT, 2 runs (157 to 159 atoms): 18 to 38 s each on one shared H100.", "checks of the proposed structures with the learned potential PET-MAD and D3(BJ), 2 runs (159 atoms): 34 to 242 s each on 8 vCPUs (AMD EPYC, Intel Xeon).", "r²SCAN+rVV10 relaxation in VASP, with the learned potential PET-MAD choosing the steps, 11 runs (154 to 159 atoms): 382 to 659 s each on 32 vCPUs (AMD EPYC, Intel Xeon).", "r²SCAN+rVV10 single point in VASP, after a rough start in RPBE, 17 runs (154 to 159 atoms): 244 to 509 s each on 32 vCPUs (AMD EPYC, Intel Xeon).", "r²SCAN+rVV10 relaxation of a molecule in VASP, with the learned potential PET-MAD choosing the steps, 2 runs (2 to 5 atoms): 94 to 135 s each on 8 vCPUs (AMD EPYC, Intel Xeon).", "r²SCAN+rVV10 single point of a molecule in VASP, after a rough start in RPBE, 2 runs (2 to 5 atoms): 88 to 133 s each on 8 vCPUs (AMD EPYC, Intel Xeon).", "r²SCAN+rVV10 search for saddles and their ends in VASP, with the learned potential PET-MAD choosing the steps (159 atoms): 19,083 s on 32 vCPUs (AMD EPYC).", "search for the lowest product with the learned potential PET-MAD and D3(BJ) (159 atoms): 589 s on 16 vCPUs (AMD EPYC).", "rev-vdW-DF2 single point in VASP, after a rough start in RPBE, 7 runs (154 to 159 atoms): 212 to 347 s each on 16 vCPUs (AMD EPYC, Intel Xeon).", "RPBE single point in VASP, after a rough start in RPBE, 7 runs (154 to 159 atoms): 195 to 263 s each on 16 vCPUs (AMD EPYC, Intel Xeon).", "HSE06-D3(BJ) single point in VASP, after a rough start in RPBE, 7 runs (154 to 159 atoms): 648 to 1,092 s each on 32 vCPUs (AMD EPYC, Intel Xeon).", "rev-vdW-DF2 single point of a molecule in VASP, after a rough start in RPBE, 2 runs (2 to 5 atoms): 44 to 49 s each on 8 vCPUs (AMD EPYC).", "RPBE single point of a molecule in VASP, after a rough start in RPBE, 2 runs (2 to 5 atoms): 24 to 28 s each on 8 vCPUs (AMD EPYC).", "HSE06-D3(BJ) single point of a molecule in VASP, after a rough start in RPBE, 2 runs (2 to 5 atoms): 29 to 38 s each on 8 vCPUs (AMD EPYC).", "r²SCAN+rVV10 force constants by finite differences in VASP, 6 runs (154 to 159 atoms): 4,942 to 10,875 s each on 32 vCPUs (AMD EPYC, Intel Xeon).", "r²SCAN+rVV10 force constants by finite differences in VASP, 2 runs (2 to 5 atoms): 249 to 705 s each on 8 vCPUs (AMD EPYC)."]}